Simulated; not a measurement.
{"formula": "YFe2Al10", "space_group": "Cmcm", "property": "dilute substitutional solute", "of": {"solute": "Sn"}, "method": {"name": "r²SCAN supercell, relaxed in a fixed cell and corrected for its strain", "program": "dft", "known_error": "In pure non-magnetic metals, plain r²SCAN missed 22 measured heats of solution by 0.13 eV on average and up to 0.5, 32 changes of volume by 0.6 Å³ and up to 3.8, with transition metals' the worst, and 18 bindings with a vacancy by 0.07 eV and up to 0.2, and all three heats at saturation were 0.3 to 0.7 eV too high; no compound was checked; no magnet was checked in this functional."}, "notes": ["One atom of Sn took the place of one of Al or Y or Fe in an antiferromagnetic supercell of 104 atoms that repeats every 12.6 Å, and the atoms were relaxed in the fixed cell. Each of seven unlike sites was calculated.", "An element's sites are numbered in the order in which the structure lists them."], "caution": "Some of these results are doubtful; see the notes after them.", "structure": {"cell": {"a": 8.882, "b": 10.086, "c": 8.914}, "sites": [["Y", "4c", 0, 0.1251, 0.25], ["Fe", "8d", 0.25, 0.25, 0], ["Al", "8e", 0.2275, 0, 0], ["Al", "8f", 0, 0.1596, 0.5973], ["Al", "8f", 0, 0.3755, 0.0506], ["Al", "8g", 0.1506, 0.6288, 0.25], ["Al", "8g", 0.228, 0.3603, 0.25]], "relaxed_in": "r²SCAN", "starting_structure": "a calculated one from the Materials Project"}, "values": {"replaces": "Al", "site": ["Al", "8g", 0.1506, 0.6288, 0.25], "heat_of_solution_from_its_element_eV": 0.72, "chemical_potential_of_the_replaced_atom_for_that_heat_from_its_element_eV": -0.11, "heat_of_solution_at_saturation_eV": 0.79, "change_of_volume_Å3_per_solute_atom": 6.8}, "ground_state": {"method": "r²SCAN", "program": "dft", "energy_above_hull_meV_per_atom": 0, "magnetic_order": "antiferromagnetic"}, "notes_on_the_results": {"notes": ["Its heat of solution on Al4 is 0.72 eV, counted from grey Sn (space group Fd-3m). That is for the growth of the host that favours the solute most, with a chemical potential, counted from the element at 0 K, of −0.11 eV for Al, in equilibrium with solid YAl₃ from the Materials Project and solid YFe₃Al₉ from the Materials Project. The heat would be 0.87 eV on Al3, 0.96 eV on Al2, 1.15 eV on Al5, 1.19 eV on Al1, 1.55 eV on Y and 2.22 eV on Fe, in the growth that favours each. So those differences needn't be site preferences. The Sn prefers the site of Al4 to that of Y by 1.36 eV where the host is grown poorest in Al, the site of Al4 to that of Y by 0.72 eV where it is poorest in Y, and the site of Al4 to that of Y by 0.92 eV where it is poorest in Fe. At saturation the heat on Al4 is 0.79 eV, with chemical potentials, counted from the elements at 0 K, of 0.00 eV for Sn and −0.04 eV for Al, in equilibrium with elemental Sn, solid Fe₄Al₁₃ from the Materials Project and solid Y₂Sn₅ (structure by analogy). That heat depends on how stable solid Y₂Sn₅ really is, for which only a predicted structure was used. The higher the heat at saturation, the less dissolves. r²SCAN puts grey tin about 0.1 eV too low beside the metal, which raises a heat that is counted from it.", "With the Sn on Al4, relaxing moves the nearest atoms: 9 Al by 0.07 Å outwards on average; 2 Fe by 0.03 Å outwards. The Sn ends 0.06 Å off the site, and as nearest neighbours has 9 Al at 2.69 to 3.06 Å, 2 Fe at 2.74 Å and 1 Y at 3.16 Å. By the cell's stress and the host's bulk modulus, each atom of Sn would swell the crystal by 6.8 Å³, or 45% of a mean atom's volume. The Sn has next to no moment.", "On Al3 the Sn would change the volume by +7.3 Å³, and has 2 Fe at 2.68 Å, 8 Al at 2.68 to 3.13 Å and 1 Y at 3.10 Å. On Al2 it would change the volume by +8.0 Å³, and has 2 Fe at 2.63 Å, 8 Al at 2.70 to 3.00 Å and 2 Y at 3.14 Å. On Al5 it would change the volume by +9.1 Å³, and has 2 Fe at 2.60 Å, 8 Al at 2.74 to 2.96 Å and 1 Y at 3.09 Å. On Al1 it would change the volume by +8.3 Å³, and has 2 Fe at 2.59 Å and 8 Al at 2.76 to 2.92 Å. On Y it would change the volume by +2.7 Å³, and has 16 Al at 3.00 to 3.74 Å and 4 Fe at 3.36 Å.", "With the Sn on Fe, a check fails. It changes the moments of atoms over 5.0 Å away by up to 0.9 μB, so the supercell has left the crystal's magnetic state. That bears only on a much dearer site's figure.", "No site between the atoms was calculated. Each cell was relaxed again after the Sn had been pushed 0.3 Å off its place, so that no symmetry could hold it. That gained no more than 0.02 eV. A lower form may still have been missed. Zero-point motion and the entropy of vibrations are left out.", "The remaining notes are on the crystal's structure and ground state.", "Only some starts reach its moments, and DFT often gives such a metal moments that the real one lacks, so this one's may not be real."]}, "run_times": {"this_property": ["Choice of a supercell: 2 s on 16 vCPUs (AMD EPYC).", "r²SCAN single point, 6 runs (spin-polarised): from 2.4 min (52 atoms, 250 k-points) to 40 min (104 atoms, 5×5×5 k-mesh) on 16 vCPUs (AMD EPYC), summing to 72 min.", "r²SCAN single point, 4 runs (104 atoms, 5×5×5 k-mesh, spin-polarised): 11 to 12 min each on 32 vCPUs (AMD EPYC), summing to 44 min.", "r²SCAN relaxation in a fixed cell, 22 runs (104 atoms, 16 k-points, spin-polarised): from 2.2 min (5 steps) to 7.5 min (6 steps) on 16 vCPUs (AMD EPYC), summing to 99 min.", "Together these used 69 vCPU-hours.", "Its runs, timed or not, include those on the perfect crystal, but not any shared ones behind its elements' energies and its competing phases."]}}